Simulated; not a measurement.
{"formula": "MnCo2Ga8", "space_group": "Cmmm", "property": "dilute substitutional solute", "of": {"solute": "Pd"}, "method": {"name": "r²SCAN supercell, relaxed in a fixed cell and corrected for its strain", "program": "dft", "known_error": "In pure non-magnetic metals, plain r²SCAN missed 22 measured heats of solution by 0.13 eV on average and up to 0.5, 32 changes of volume by 0.6 Å³ and up to 3.8, with transition metals' the worst, and 18 bindings with a vacancy by 0.07 eV and up to 0.2, and all three heats at saturation were 0.3 to 0.7 eV too high; no compound was checked; no magnet was checked in this functional."}, "notes": ["One atom of Pd took the place of one of Co or Mn or Ga in an antiferromagnetic supercell of 88 atoms that repeats every 10.6 Å, and the atoms were relaxed in the fixed cell. Each of six unlike sites was calculated.", "An element's sites are numbered in the order in which the structure lists them.", "The remaining notes are on the crystal's structure and ground state.", "r²SCAN puts the magnetic metals Cr, Fe and Co too low in energy beside many of their compounds, so one that has been made can seem unstable, most of all where that element is among its competing phases.", "r²SCAN can give a metal moments that are too large, or that the real one lacks, and can choose the wrong order."], "caution": "The crystal's structure or ground state is in some doubt; see the notes after the results.", "values": {"replaces": "Co", "heat_of_solution_from_its_element_eV": -0.73, "chemical_potential_of_the_replaced_atom_for_that_heat_from_its_element_eV": -0.52, "heat_of_solution_at_saturation_eV": 0.51, "change_of_volume_Å3_per_solute_atom": 10.2}, "structure": {"cell": {"a": 8.168, "b": 10.494, "c": 4.155}, "sites": [["Mn", "2a", 0, 0, 0], ["Co", "4i", 0, 0.2449, 0], ["Ga", "4j", 0, 0.132, 0.5], ["Ga", "4j", 0, 0.3815, 0.5], ["Ga", "8p", 0.236, 0.3756, 0]], "relaxed_in": "r²SCAN", "starting_structure": "a calculated one from the Alexandria database"}, "ground_state": {"method": "r²SCAN", "program": "dft", "energy_above_hull_meV_per_atom": 38, "magnetic_order": "antiferromagnetic", "kind_of_order_is_decided_in_this_method": false}, "notes_on_the_results": {"notes": ["Its heat of solution on Co is −0.73 eV, counted from fcc Pd (space group Fm-3m, ferromagnetic in r²SCAN, unlike the real metal; the moments lower that metal by about 10 meV per Pd atom), so dissolving it gives off heat. By these energies the host lies above a mixture of other phases, and so can't grow in equilibrium. The conditions that those would set stand in for its growth, with a chemical potential, counted from the element at 0 K, of −0.52 eV for Co. The heat would be −0.57 eV on Mn, −0.43 eV on Ga2, −0.14 eV on Ga3, −0.11 eV on Ga3 and −0.02 eV on Ga1. At saturation the heat on Co is 0.51 eV, with chemical potentials, counted from the elements at 0 K, of −1.24 eV for Pd and −0.52 eV for Co, in equilibrium with solid CoGa₃ from the Materials Project, solid MnGa from the Materials Project, solid MnGa₄ from the Materials Project and solid PdGa from the Materials Project. The higher the heat at saturation, the less dissolves. The host lies 38 meV per atom above its competing phases of other formulas, and is taken as level with them for the chemical potentials, which is a convention: setting them by the host and some of those phases could move a heat by many times that much.", "With the Pd on Co, relaxing moves the nearest atoms: 8 Ga by 0.10 Å outwards on average; 1 Mn by 0.03 Å outwards. The Pd ends 0.10 Å off the site, and as nearest neighbours has 8 Ga at 2.43 to 2.63 Å and 1 Mn at 2.71 Å. By the cell's stress and the host's bulk modulus, each atom of Pd would swell the crystal by 10.2 Å³, or 63% of a mean atom's volume. For the fixed cell's strain, 0.01 eV has been taken off its energy there. For a large misfit, larger cells changed the heats by up to 0.2 eV in our three tests, and may change them by more. The Pd itself has next to no moment. The cell has a net moment of 0.45 μB.", "On Mn the Pd would change the volume by +2.3 Å³, has next to no moment, and has 8 Ga at 2.53 Å and 2 Co at 2.67 Å. On Ga2 it would change the volume by +0.5 Å³, has next to no moment, and has 6 Ga at 2.47 to 2.64 Å and 2 Co at 2.70 Å. On Ga3 it would change the volume by +1.9 Å³, has next to no moment, and has 6 Ga at 2.48 to 2.76 Å, 1 Mn at 2.58 Å and 2 Co at 2.60 to 2.65 Å. On Ga3 it would change the volume by +2.0 Å³, has next to no moment, and has 6 Ga at 2.48 to 2.77 Å, 1 Mn at 2.58 Å and 2 Co at 2.59 to 2.66 Å.", "No site between the atoms was calculated. Each cell was relaxed again after the Pd had been pushed 0.3 Å off its place, so that no symmetry could hold it. That gained no more than 0.02 eV. A lower form may still have been missed. Zero-point motion and the entropy of vibrations are left out.", "The remaining notes are on the crystal's structure and ground state.", "The magnetic order is undecided, since the lowest states are too close to rank with confidence.", "In its magnetic order, a distortion shifts atoms by up to 0.02 Å, which is averaged out in the structure that is given."]}, "run_times": {"this_property": ["Choice of a supercell: 2 s on 16 vCPUs (Intel Xeon).", "r²SCAN single point, 21 runs (spin-polarised): from 39 s (22 atoms, 480 k-points) to 24 min (88 atoms, 120 k-points) on 16 vCPUs, summing to 92 min.", "r²SCAN relaxation in a fixed cell, 18 runs (88 atoms, 12 k-points, spin-polarised): from 49 s to 7.6 min (both of those: 4 steps) on 16 vCPUs, summing to 49 min.", "Together these used 38 vCPU-hours.", "Its runs, timed or not, include those on the perfect crystal, but not any shared ones behind its elements' energies and its competing phases."]}}